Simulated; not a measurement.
{"formula": "AgCu2PS4", "space_group": "I-42m", "property": "point defect", "of": {"defect": "interstitial Cu"}, "method": {"name": "r²SCAN supercell at one k-point, searched from several starting structures in PBEsol, corrected for its size, and set against HSE06's band edges", "program": "VASP 6.6.1, with our DFT code for the band edges and the permittivity, and pydefect 0.10.1 for the correction"}, "notes": ["Charges from +3 to −1 were calculated, in a supercell of 48 atoms whose images lie 10.0 Å apart. There, at one mean-value k-point, away from Γ, VASP relaxed ten defect structures with PBEsol, and then, with r²SCAN, the best at each charge that the defect held. A relaxation stops, often at its first step in the second functional, once it is predicted to gain under 4 meV more in the first or 8 meV in the second, and that gain is counted. One that runs out of steps may have up to 50 meV left. The size correction (after Kumagai and Oba) uses a static permittivity of 9.8 to 10.0 by axis.", "Where Cu has a partly filled d or f shell, its levels are less sure, since r²SCAN misplaces such a shell.", "The remaining notes are on the crystal's structure and ground state.", "r²SCAN puts Cu's and Ag's filled d levels too high, so such a compound's gap is typically 0.6 to 1.1 eV too narrow, and can close."], "caution": "Some of these results are doubtful; see the notes after them.", "structure": {"cell": {"a": 5.503, "c": 9.73}, "sites": [["Ag", "2a", 0, 0, 0], ["Cu", "4d", 0, 0.5, 0.25], ["P", "2b", 0, 0, 0.5], ["S", "8i", 0.2139, 0.2139, 0.3722]], "relaxed_in": "r²SCAN", "starting_structure": "a calculated one from the Alexandria database"}, "values": {"host_band_gap_eV": 2.53, "stable_charges": [1, -1], "further_charges_may_be_stable": true, "transition_levels": [{"charges": "+1/-1", "above_valence_band_eV": 1.89, "below_conduction_band_eV": 0.64}], "formation_energy_with_fermi_level_at_valence_band_top_eV": {"+1": 0.45, "0": 2.38, "-1": 4.24}, "formation_energy_with_fermi_level_in_mid_gap_eV": 1.71, "growth_for_these_energies": {"favours_the_defect": "most", "chemical_potentials_from_elements_at_0_K_eV": {"Cu": -0.28}, "in_equilibrium_with": ["elemental Ag", "solid Ag₃PS₄ from the Materials Project", "solid Cu₃PS₄ from the Materials Project"]}, "opposite_growth": {"chemical_potentials_from_elements_at_0_K_eV": {"Cu": -0.7}, "in_equilibrium_with": ["solid Cu₃PS₄ from the Materials Project", "solid Cu₂PS₄ from Alexandria"], "adds_to_formation_energy_eV": 0.41}, "capture_of_a_carrier": {"charge_before": -1, "captures": "hole", "zero_phonon_line_eV": 1.85, "relaxation_energy_eV": 0.32, "mean_phonon_energy_meV": 27, "huang_rhys_factor": 11.8, "classical_barrier_to_nonradiative_capture_eV": 1.81, "emission_peak_if_radiative_eV": 1.53, "emission_width_at_300_K_eV": 0.32}}, "ground_state": {"method": "r²SCAN", "program": "our DFT code", "energy_above_hull_meV_per_atom": 0, "magnetic_order": "none"}, "notes_on_the_results": {"notes": ["Aligned by the mean electrostatic potential, HSE06's valence-band top lies 0.70 eV below r²SCAN's, and its conduction-band bottom 0.19 eV above r²SCAN's, whose gap is 1.64 eV with the supercell's settings. Unless it is said below, a deep level stays put while those edges move, so its depth changes by that edge's shift.", "The level (+1/−1) takes more than one electron at once, but there the charge 0 lies 0.04 eV higher, so near that a negative U isn't shown.", "At a charge of +1, it has 4 S at 2.37 Å, 2 Cu at 2.53 Å, 2 Ag at 2.78 Å and 1 P at 2.88 Å. At a charge of −1, it has 1 P at 2.22 Å, 2 S at 2.38 Å, 2 Cu at 2.51 Å and 2 Ag at 2.73 Å.", "From its element at 0 K, whatever else that would form, it costs 0.28 eV less.", "At a charge of −1 the defect can capture a hole from the valence-band top, which frees 1.85 eV. The atoms then move, by 4.8 amu^½ Å in mass-weighted distance, and give 0.32 eV to phonons, so the emission peaks at 1.53 eV. Of that relaxation, 0.04 eV is the correction for the cell's size, mostly for the ions' polarisation beyond it. The motion and its forces are only those within the cell. By the forces that set off that motion, the phonons' mean energy is 27 meV, and so the Huang–Rhys factor is 12. That makes the band 0.22 eV wide at half its height in the cold, and 0.32 eV at 300 K. The two states' parabolas cross 1.8 eV up, which is the classical barrier to capture without light. Any error in HSE06's gap passes into these energies. This capture is at the level (0/−1), 1.85 eV above the valence-band top and 0.68 eV below the conduction-band bottom. That isn't among the levels above, since the state at a charge of 0 misses being stable by 0.04 eV where it comes nearest. In that state, with one unpaired electron and 65% of the atoms' spin on two S, one P and one Cu, it has 1 P at 2.30 Å, 4 S at 2.47 to 2.56 Å, 2 Cu at 2.53 Å and 2 Ag at 2.75 to 2.79 Å. Stiff modes rule the phonons' mean energy, so the Huang–Rhys factor is a lower bound. This isn't the light of a transition within Cu's own d or f shells, which wasn't calculated. In our tests in GaN, this method's emission peaks were 0.15 to 0.9 eV too low.", "These further numbers aren't settled. At a charge of 0 the search for a trapped electron found one that is bound by 0.69 eV, but only 20% of it lies on its leading atom. The distortion that traps the electron costs 0.64 eV, so that its light would peak at 1.20 eV.", "Each charge's spin was chosen at a k-point that splits degenerate levels, and in PBEsol unless another came close there, so a higher one may be the true one. Only its likeliest places were calculated, so a lower one may have been missed. Only the nearest neighbours are listed, so longer bonds may be left out. HSE06 often makes so wide a gap too narrow, by a few tenths of an eV or, in the widest, by over 2 eV, so levels may lie further from one edge or both than is given, and one just inside the true gap may be missed. The edges' error also passes into the formation energies of charged states, and of those with a shallow or localised carrier.", "Another form of this crystal is 2 meV per atom lower, so this one may be unstable to a distortion that this supercell can't hold."], "on_the_method": {"known_error": "This sort of defect wasn't checked systematically, but donors' levels deeper than 0.1 eV were 0.4 eV from measured ones on average, and anion vacancies' 0.6 eV; formation energies were 0.5 eV off for Schottky and Frenkel pairs, nearly all in halides, and a like calculation of neutral oxygen vacancies was 0.8 eV off."}}, "run_times": {"this_property": ["Our DFT code, r²SCAN single point (8 atoms, 75 k-points): 4 s on 4 vCPUs (AMD EPYC).", "Our DFT code, HSE06 single point with band energies (8 atoms, 75 k-points, bands at 3 k-points): 39 s on 16 vCPUs (AMD EPYC).", "Our DFT code, r²SCAN single point with band energies (8 atoms, 147 k-points, bands at 4 k-points): 10 s on 4 vCPUs (AMD EPYC).", "Our DFT code, r²SCAN DFPT Γ-point phonons, permittivity and Born charges with their ground state (8 atoms, 5×5×5 k-mesh, further k-points of its own for the field's response): 34 s on 16 vCPUs (AMD EPYC).", "pydefect, finite-size charge corrections, 14 runs: 1 to 3 s each on 4 vCPUs (AMD EPYC), summing to 37 s.", "Its runs, timed or not, include those on the perfect crystal, and any on an element, but not those behind its hull of competing phases."]}}